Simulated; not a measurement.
{"formula": "Hf3Ti2Cu3", "space_group": "Immm", "property": "magnetic ground state among collinear orders", "method": {"name": "r²SCAN", "program": "dft", "known_error": "On metals with no moment on V to Ni or in an f shell in our tests, it told rightly whether a magnet has a net moment or is an antiferromagnet in 4 of 7, gave moments to 7 of 18 that have no magnetic order, and made weak magnets' moments several times too large. Its competing phases and elements may have used any of our builds. Put on one zero, their energies agreed within 0.13 meV per atom in nine of ten, but about one magnetic run in fifty ended in another state."}, "notes": ["The moments are spins alone, and a site's is that within a sphere whose radius is about 0.4 of its atom's shortest bond.", "A label such as Hf1 counts that element's sites, in the structure's order.", "The values with spin–orbit coupling rest on a further run, with no atom moved and the spins started along c. All the others leave it out."], "caution": "Some of these results are doubtful; see the notes after them.", "values": {"magnetic_order": "antiferromagnetic", "kind_of_order_is_decided_in_this_method": true, "net_moment_μB_per_formula_unit": 0.0, "site_moments_μB": {"Hf1": [0.05, -0.05], "Ti": [0.41, -0.41]}, "with_spin_orbit": {"sizes_of_spin_moments_μB": {"Ti": 0.41}}, "without_it_on_the_same_k_points": {"sizes_of_spin_moments_μB": {"Ti": 0.41}}, "list_of_orders": [{"order": "the ground state's order (spins opposed in half of the Ti–Ti pairs at 2.82 Å)", "energy_meV_per_magnetic_atom": -1.6}, {"order": "no moments", "energy_meV_per_magnetic_atom": 0}]}, "structure": {"cell": {"a": 3.128, "b": 4.562, "c": 18.889}, "sites": [["Hf", "2a", 0, 0, 0], ["Hf", "4j", 0.5, 0, 0.3737], ["Ti", "4i", 0, 0, 0.2395], ["Cu", "2c", 0.5, 0.5, 0], ["Cu", "4j", 0.5, 0, 0.1253]], "relaxed_in": "r²SCAN", "starting_structure": "a calculated one from the Alexandria database"}, "ground_state": {"method": "r²SCAN", "program": "dft", "energy_above_hull_meV_per_atom": 86}, "notes_on_the_results": {"notes": ["By their coarse meshes of k-points, the list's energies can be several meV off.", "Spins are opposed in half of the Ti–Ti pairs at 2.79 Å and in all at 3.13 Å. The spins form (101) layers 1.6 Å apart, two up and two down. Only some starts reach its moments, and DFT often gives such a metal moments that the real one lacks, so this one's may not be real.", "This is the lowest state found from eight collinear starts. The list's distances and energies, per Ti, are from rougher runs with fewer k-points, on the structure relaxed from parallel spins. With the two compared states relaxed and with the full k-points, this state lies 4.5 meV per Ti below the state without moments.", "In its magnetic order, a distortion strains the crystal by up to 0.8% and shifts atoms by up to 0.03 Å, which is averaged out in the structure that is given."]}}